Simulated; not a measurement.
{"formula": "Pd5AgP2", "space_group": "Immm", "property": "orbital make-up of the electronic states", "method": {"name": "r²SCAN, with Löwdin's projections of the states", "program": "our DFT code", "known_error": "In our tests on 61 crystals, our DFT code and VASP agreed within 0.05 eV on a centre and 1 point on a share nine times in ten, but another choice of orbitals often changes a share by 10 to 60% of itself, and typically moves a centre by 0.1 eV, or by 0.3 for an early metal's d and 0.7 for a metal's p."}, "notes": ["Our DFT code projects the states on free atoms' orbitals, made orthogonal by Löwdin's method, and our own script averages over energy, so counts and shares are approximate.", "A shell's centre is the mean energy of the middle 80% of its filled states, over all its element's atoms, and its marks are the means around their 10% and 90% points. Its count includes its share of the bonds, so a formally empty shell has one too.", "Energies are from the Fermi level, and states are counted down to −12 eV, or −17 for P 3p. A shell may have gaps between its marks, so its centre is a mean and needn't be a level. Weight in a distant band can pull a mark far out, and the centre too.", "Densities of states are of both spins, and are converged to about 5%, except beside narrow peaks and in dips. Those at the Fermi level are averaged over about 0.1 eV, so beside a steep edge they take in its tail.", "The rest of the states lies in shells that aren't named, such as most elements' outer s, or in no orbital, as between the atoms. Most metals' empty p shells aren't projected on, so their neighbours' counts and shares take in part of that weight."], "values": {"filled_shells": {"Pd 4d": {"electrons_per_atom": 9.1, "centre_eV": -3.47, "lower_mark_eV": -5.8, "upper_mark_eV": -1.6}, "Ag 4d": {"electrons_per_atom": 9.9, "centre_eV": -4.2, "lower_mark_eV": -5.0, "upper_mark_eV": -2.7}, "P 3p": {"electrons_per_atom": 3.5, "centre_eV": -5.33, "lower_mark_eV": -7.1, "upper_mark_eV": -0.8}}, "states_at_the_fermi_level_per_eV_per_atom": 0.39, "mean_states_per_eV_per_atom_in_ranges_from_the_fermi_level": {"−1.5 to 0 eV": 0.45, "−0.3 to 0 eV": 0.42, "0 to 0.3 eV": 0.35, "0 to 1.5 eV": 0.39}, "shares_at_the_fermi_level_percent": {"Pd 4d": 46, "P 3p": 34, "Ag 4d": 1, "the rest": 19}, "states_at_the_fermi_level_per_eV_per_atom_of_its_element": {"Pd 4d": 0.29, "Ag 4d": 0.041, "P 3p": 0.53}}, "structure": {"cell": {"a": 3.636, "b": 6.191, "c": 11.141}, "sites": [["Pd", "2a", 0, 0, 0], ["Pd", "8l", 0, 0.2582, 0.3537], ["Ag", "2d", 0.5, 0, 0.5], ["P", "4i", 0, 0, 0.2061]], "relaxed_in": "r²SCAN", "starting_structure": "a calculated one from the Alexandria database"}, "ground_state": {"method": "r²SCAN", "program": "our DFT code", "energy_above_hull_meV_per_atom": 46, "magnetic_order": "none"}, "notes_on_the_results": {"notes": ["Within 1.5 eV of the Fermi level the density of states, per eV and atom and averaged over about 0.1 eV, is highest (0.72) at the lower end of that range. Within 1.5 eV of the Fermi level it is lowest (0.32) at the upper end of that range."]}, "run_times": {"this_property": ["Our DFT code, r²SCAN single point with density of states (8 atoms, 10×10×10 k-mesh, 19×19×19 k-mesh for the density of states): 41 s on 16 vCPUs (AMD EPYC)."]}}